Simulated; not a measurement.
{"material": "amorphous La₀.₇Ca₀.₃O₁.₃₅ on 4H-SiC", "family": "amorphous insulators on GaN and silicon carbide", "design": {"channel": "4H-SiC", "host": "La", "guest": "Ca", "share": 0.3, "nitrogen": 0}, "what": "one periodic stack of amorphous La₀.₇Ca₀.₃O₁.₃₅ and 4H-SiC(0001), with two interfaces", "formula": "Ca11La26C120H24O62Si120", "method": "Quenched from the melt with the learned potential PET-MAD, and partly relaxed in r²SCAN with the channel's inner planes held. The barriers use this stack's line-up, HSE06 edges for the channel, and dielectric-dependent PBE0 edges for the vibrating glass. The channel is two mirrored halves, whose backs are capped with hydrogen and face each other across a gap.", "check_against_measurements": {"summary": "Barriers for holes were compared with 18 photoemission values from three groups, mostly of simple oxides on GaN. A change of insulator within one group's values was 0.63 eV off, against 1.03 eV for predicting no change, but among the metal oxides alone it was hardly better than predicting no change. Barriers for electrons failed the same check (1.6 eV off, no better than no change), and oxynitrides, the interface's own dipole and the other properties are unchecked.", "properties": {"barrier for holes": {"bar": "missed, with an error in a change of 0.63 eV, where 0.5 was allowed and predicting no change gives 1.03", "least_change_taken_as_resolved": "0.65 eV"}}, "failed": {"barrier for electrons": "an error in a change of 1.63 eV, against a bar of 0.50 and 1.60 for predicting no change"}}, "known_limit": "Against 12 measured cases on GaN and SiC, ten of this method's conduction edges were within about 0.8 eV, as often high as low. MgO's was about 3 eV too low, and that of an oxide of Al and Ti 1.5 eV too high. So a change in the barrier for electrons between insulators was no better than predicting none.", "caveats": ["By our own rule, a cell is partly crystallised if its cations' strongest Bragg peak is over half a perfect crystal's. Glassy ones have 0.15 to 0.4 of it, and some lie between.", "The hybrid's gaps of these glasses can miss those of real films by about 2 eV either way. Silica's is 9.9 eV against a measured 8.9 (Afanas'ev and Stesmans, 2000), and MgO's barriers on GaN are 2.3 eV for holes and 0.1 for electrons, against a measured 1.2 and 2.8 (Supardan and colleagues, 2019)."], "quench_ps": 13.8, "partly_crystallised": false, "strongest_bragg_peak_of_the_cations": 0.325, "barriers_ev": {"electrons": -0.046, "holes": 1.847}, "r2scan_gap_at_one_k_point_ev": 1.666, "largest_force_left_ev_angstrom": 0.35, "structure_from_learned_potential": {"lattice_angstrom": [[9.228, 5.328, 0.0], [-9.228, 5.328, 0.0], [0.0, 0.0, 48.545]], "sites_fractional": [["Si", 0.0005, 0.5019, 0.5657], ["Si", 0.1662, 0.8346, 0.5668], ["Si", 0.9997, 0.9998, 0.5655], ["Si", 0.1657, 0.3314, 0.5656], ["Si", 0.332, 0.6679, 0.5648], ["Si", 0.3323, 0.1697, 0.5665], ["Si", 0.502, 0.4999, 0.5535], ["Si", 0.6573, 0.8251, 0.5647], ["Si", 0.4991, 0.0006, 0.565], ["Si", 0.6685, 0.3401, 0.5648], ["Si", 0.8327, 0.6679, 0.565], ["Si", 0.83, 0.1651, 0.5663], ["C", 0.1668, 0.6683, 0.5523], ["C", 0.3321, 0.0023, 0.5529], ["C", 0.1661, 0.1673, 0.5521], ["C", 0.3327, 0.5, 0.5514], ["C", 0.4969, 0.8329, 0.5513], ["C", 0.4986, 0.3308, 0.5507], ["C", 0.6684, 0.6677, 0.5499], ["C", 0.8286, 0.9965, 0.5531], ["C", 0.6666, 0.1694, 0.5524], ["C", 0.835, 0.5028, 0.5516], ["C", 0.0004, 0.8339, 0.5522], ["C", 0.9992, 0.3323, 0.5529], ["Si", 0.1666, 0.6677, 0.5132], ["Si", 0.3324, 0.0001, 0.5135], ["Si", 0.1661, 0.1661, 0.5131], ["Si", 0.3319, 0.4999, 0.5117], ["Si", 0.4993, 0.8338, 0.5127], ["Si", 0.4996, 0.3313, 0.5116], ["Si", 0.6684, 0.6681, 0.5112], ["Si", 0.8324, 0.9997, 0.5135], ["Si", 0.6672, 0.1672, 0.5132], ["Si", 0.8343, 0.5006, 0.5129], ["Si", 0.0007, 0.8335, 0.5132], ["Si", 0.9993, 0.3325, 0.5134], ["C", 0.1667, 0.5, 0.4998], ["C", 0.3333, 0.8333, 0.4998], ["C", 0.1667, 1.0, 0.4998], ["C", 0.3333, 0.3333, 0.4998], ["C", 0.5, 0.6667, 0.4998], ["C", 0.5, 0.1667, 0.4998], ["C", 0.6667, 0.5, 0.4998], ["C", 0.8333, 0.8333, 0.4998], ["C", 0.6667, 1.0, 0.4998], ["C", 0.8333, 0.3333, 0.4998], ["C", 0.0, 0.6667, 0.4998], ["C", 0.0, 0.1667, 0.4998], ["Si", 0.1667, 0.5, 0.4608], ["Si", 0.3333, 0.8333, 0.4608], ["Si", 0.1667, 1.0, 0.4608], ["Si", 0.3333, 0.3333, 0.4608], ["Si", 0.5, 0.6667, 0.4608], ["Si", 0.5, 0.1667, 0.4608], ["Si", 0.6667, 0.5, 0.4608], ["Si", 0.8333, 0.8333, 0.4608], ["Si", 0.6667, 1.0, 0.4608], ["Si", 0.8333, 0.3333, 0.4608], ["Si", 0.0, 0.6667, 0.4608], ["Si", 0.0, 0.1667, 0.4608], ["C", 0.1667, 0.6667, 0.4478], ["C", 0.3333, 0.0, 0.4478], ["C", 0.1667, 0.1667, 0.4478], ["C", 0.3333, 0.5, 0.4478], ["C", 0.5, 0.8333, 0.4478], ["C", 0.5, 0.3333, 0.4478], ["C", 0.6667, 0.6667, 0.4478], ["C", 0.8333, 0.0, 0.4478], ["C", 0.6667, 0.1667, 0.4478], ["C", 0.8333, 0.5, 0.4478], ["C", 0.0, 0.8333, 0.4478], ["C", 0.0, 0.3333, 0.4478], ["Si", 0.1667, 0.6667, 0.4089], ["Si", 0.3333, 0.0, 0.4089], ["Si", 0.1667, 0.1667, 0.4089], ["Si", 0.3333, 0.5, 0.4089], ["Si", 0.5, 0.8333, 0.4089], ["Si", 0.5, 0.3333, 0.4089], ["Si", 0.6667, 0.6667, 0.4089], ["Si", 0.8333, 0.0, 0.4089], ["Si", 0.6667, 0.1667, 0.4089], ["Si", 0.8333, 0.5, 0.4089], ["Si", 0.0, 0.8333, 0.4089], ["Si", 0.0, 0.3333, 0.4089], ["C", 1.0, 0.5, 0.3961], ["C", 0.1667, 0.8333, 0.3961], ["C", 0.0, 0.0, 0.3961], ["C", 0.1667, 0.3333, 0.3961], ["C", 0.3333, 0.6667, 0.3961], ["C", 0.3333, 0.1667, 0.3961], ["C", 0.5, 0.5, 0.3961], ["C", 0.6667, 0.8333, 0.3961], ["C", 0.5, 1.0, 0.3961], ["C", 0.6667, 0.3333, 0.3961], ["C", 0.8333, 0.6667, 0.3961], ["C", 0.8333, 0.1667, 0.3961], ["Si", 1.0, 0.5, 0.357], ["Si", 0.1667, 0.8333, 0.357], ["Si", 0.0, 0.0, 0.357], ["Si", 0.1667, 0.3333, 0.357], ["Si", 0.3333, 0.6667, 0.357], ["Si", 0.3333, 0.1667, 0.357], ["Si", 0.5, 0.5, 0.357], ["Si", 0.6667, 0.8333, 0.357], ["Si", 0.5, 1.0, 0.357], ["Si", 0.6667, 0.3333, 0.357], ["Si", 0.8333, 0.6667, 0.357], ["Si", 0.8333, 0.1667, 0.357], ["C", 0.1667, 0.6667, 0.3441], ["C", 0.3333, 0.0, 0.3441], ["C", 0.1667, 0.1667, 0.3441], ["C", 0.3333, 0.5, 0.3441], ["C", 0.5, 0.8333, 0.3441], ["C", 0.5, 0.3333, 0.3441], ["C", 0.6667, 0.6667, 0.3441], ["C", 0.8333, 0.0, 0.3441], ["C", 0.6667, 0.1667, 0.3441], ["C", 0.8333, 0.5, 0.3441], ["C", 0.0, 0.8333, 0.3441], ["C", 0.0, 0.3333, 0.3441], ["H", 0.1667, 0.6667, 0.322], ["H", 0.3333, 0.0, 0.322], ["H", 0.1667, 0.1667, 0.322], ["H", 0.3333, 0.5, 0.322], ["H", 0.5, 0.8333, 0.322], ["H", 0.5, 0.3333, 0.322], ["H", 0.6667, 0.6667, 0.322], ["H", 0.8333, 0.0, 0.322], ["H", 0.6667, 0.1667, 0.322], ["H", 0.8333, 0.5, 0.322], ["H", 0.0, 0.8333, 0.322], ["H", 0.0, 0.3333, 0.322], ["Si", 0.0061, 0.5074, 0.9998], ["Si", 0.1714, 0.8392, 0.9991], ["Si", 0.9948, 0.9959, 0.9988], ["Si", 0.1614, 0.3275, 0.9982], ["Si", 0.3342, 0.668, 0.9982], ["Si", 0.3339, 0.1701, 0.9999], ["Si", 0.5094, 0.5022, 0.9978], ["Si", 0.6608, 0.8375, 0.9988], ["Si", 0.499, 0.0054, 1.0], ["Si", 0.6821, 0.3373, 0.0003], ["Si", 0.8413, 0.6678, 0.9998], ["Si", 0.8325, 0.1657, 0.009], ["C", 0.171, 0.671, 0.0127], ["C", 0.3344, 0.0047, 0.0133], ["C", 0.1633, 0.1648, 0.0123], ["C", 0.3344, 0.4972, 0.0105], ["C", 0.4972, 0.8357, 0.0126], ["C", 0.508, 0.3354, 0.0116], ["C", 0.6709, 0.672, 0.0114], ["C", 0.8312, 0.9979, 0.0134], ["C", 0.6668, 0.1667, 0.0146], ["C", 0.8395, 0.5033, 0.0139], ["C", 0.0029, 0.8357, 0.0129], ["C", 0.0003, 0.3352, 0.013], ["Si", 0.1676, 0.6681, 0.0515], ["Si", 0.3329, 0.0003, 0.0518], ["Si", 0.1663, 0.1662, 0.0514], ["Si", 0.3339, 0.4993, 0.0506], ["Si", 0.4987, 0.833, 0.0515], ["Si", 0.5016, 0.3342, 0.0512], ["Si", 0.6669, 0.6674, 0.051], ["Si", 0.8328, 0.9983, 0.0527], ["Si", 0.6655, 0.1665, 0.0533], ["Si", 0.8344, 0.5012, 0.0522], ["Si", 0.001, 0.8339, 0.0516], ["Si", 0.0011, 0.3347, 0.0526], ["C", 0.1667, 0.5, 0.0647], ["C", 0.3333, 0.8333, 0.0647], ["C", 0.1667, 1.0, 0.0647], ["C", 0.3333, 0.3333, 0.0647], ["C", 0.5, 0.6667, 0.0647], ["C", 0.5, 0.1667, 0.0647], ["C", 0.6667, 0.5, 0.0647], ["C", 0.8333, 0.8333, 0.0647], ["C", 0.6667, 1.0, 0.0647], ["C", 0.8333, 0.3333, 0.0647], ["C", 0.0, 0.6667, 0.0647], ["C", 0.0, 0.1667, 0.0647], ["Si", 0.1667, 0.5, 0.1037], ["Si", 0.3333, 0.8333, 0.1037], ["Si", 0.1667, 1.0, 0.1037], ["Si", 0.3333, 0.3333, 0.1037], ["Si", 0.5, 0.6667, 0.1037], ["Si", 0.5, 0.1667, 0.1037], ["Si", 0.6667, 0.5, 0.1037], ["Si", 0.8333, 0.8333, 0.1037], ["Si", 0.6667, 1.0, 0.1037], ["Si", 0.8333, 0.3333, 0.1037], ["Si", 0.0, 0.6667, 0.1037], ["Si", 0.0, 0.1667, 0.1037], ["C", 0.1667, 0.6667, 0.1167], ["C", 0.3333, 0.0, 0.1167], ["C", 0.1667, 0.1667, 0.1167], ["C", 0.3333, 0.5, 0.1167], ["C", 0.5, 0.8333, 0.1167], ["C", 0.5, 0.3333, 0.1167], ["C", 0.6667, 0.6667, 0.1167], ["C", 0.8333, 0.0, 0.1167], ["C", 0.6667, 0.1667, 0.1167], ["C", 0.8333, 0.5, 0.1167], ["C", 0.0, 0.8333, 0.1167], ["C", 0.0, 0.3333, 0.1167], ["Si", 0.1667, 0.6667, 0.1556], ["Si", 0.3333, 0.0, 0.1556], ["Si", 0.1667, 0.1667, 0.1556], ["Si", 0.3333, 0.5, 0.1556], ["Si", 0.5, 0.8333, 0.1556], ["Si", 0.5, 0.3333, 0.1556], ["Si", 0.6667, 0.6667, 0.1556], ["Si", 0.8333, 0.0, 0.1556], ["Si", 0.6667, 0.1667, 0.1556], ["Si", 0.8333, 0.5, 0.1556], ["Si", 0.0, 0.8333, 0.1556], ["Si", 0.0, 0.3333, 0.1556], ["C", 1.0, 0.5, 0.1685], ["C", 0.1667, 0.8333, 0.1685], ["C", 0.0, 0.0, 0.1685], ["C", 0.1667, 0.3333, 0.1685], ["C", 0.3333, 0.6667, 0.1685], ["C", 0.3333, 0.1667, 0.1685], ["C", 0.5, 0.5, 0.1685], ["C", 0.6667, 0.8333, 0.1685], ["C", 0.5, 1.0, 0.1685], ["C", 0.6667, 0.3333, 0.1685], ["C", 0.8333, 0.6667, 0.1685], ["C", 0.8333, 0.1667, 0.1685], ["Si", 1.0, 0.5, 0.2075], ["Si", 0.1667, 0.8333, 0.2075], ["Si", 0.0, 0.0, 0.2075], ["Si", 0.1667, 0.3333, 0.2075], ["Si", 0.3333, 0.6667, 0.2075], ["Si", 0.3333, 0.1667, 0.2075], ["Si", 0.5, 0.5, 0.2075], ["Si", 0.6667, 0.8333, 0.2075], ["Si", 0.5, 1.0, 0.2075], ["Si", 0.6667, 0.3333, 0.2075], ["Si", 0.8333, 0.6667, 0.2075], ["Si", 0.8333, 0.1667, 0.2075], ["C", 0.1667, 0.6667, 0.2205], ["C", 0.3333, 0.0, 0.2205], ["C", 0.1667, 0.1667, 0.2205], ["C", 0.3333, 0.5, 0.2205], ["C", 0.5, 0.8333, 0.2205], ["C", 0.5, 0.3333, 0.2205], ["C", 0.6667, 0.6667, 0.2205], ["C", 0.8333, 0.0, 0.2205], ["C", 0.6667, 0.1667, 0.2205], ["C", 0.8333, 0.5, 0.2205], ["C", 0.0, 0.8333, 0.2205], ["C", 0.0, 0.3333, 0.2205], ["H", 0.1667, 0.6667, 0.2425], ["H", 0.3333, 0.0, 0.2425], ["H", 0.1667, 0.1667, 0.2425], ["H", 0.3333, 0.5, 0.2425], ["H", 0.5, 0.8333, 0.2425], ["H", 0.5, 0.3333, 0.2425], ["H", 0.6667, 0.6667, 0.2425], ["H", 0.8333, 0.0, 0.2425], ["H", 0.6667, 0.1667, 0.2425], ["H", 0.8333, 0.5, 0.2425], ["H", 0.0, 0.8333, 0.2425], ["H", 0.0, 0.3333, 0.2425], ["La", 0.9785, 0.9643, 0.8807], ["O", 0.1789, 0.8507, 0.9657], ["Ca", 0.3501, 0.9762, 0.8789], ["O", 0.6845, 0.8691, 0.721], ["O", 0.0024, 0.5056, 0.5989], ["O", 0.7309, 0.8557, 0.8974], ["Ca", 0.3677, 0.5098, 0.8038], ["O", 0.9916, 0.1615, 0.6584], ["O", 0.5463, 0.0846, 0.9068], ["O", 0.0362, 0.5238, 0.7299], ["O", 0.8159, 0.3566, 0.779], ["O", 0.8391, 0.3845, 0.6489], ["O", 0.9427, 0.7898, 0.7287], ["O", 0.7188, 0.3285, 0.9678], ["O", 0.374, 0.3191, 0.7141], ["La", 0.3662, 0.8245, 0.6335], ["La", 0.91, 0.5879, 0.7584], ["O", 0.8287, 0.0475, 0.7797], ["O", 0.4498, 0.8742, 0.8469], ["O", 0.3408, 0.1923, 0.5997], ["La", 0.4952, 0.9202, 0.744], ["O", 0.33, 0.1792, 0.9664], ["O", 0.9113, 0.8366, 0.6553], ["O", 0.9664, 0.9807, 0.9658], ["O", 0.3714, 0.5184, 0.6567], ["La", 0.7234, 0.2713, 0.8752], ["O", 0.0619, 0.1786, 0.7266], ["Ca", 0.3308, 0.4802, 0.944], ["O", 0.0409, 0.6732, 0.8007], ["O", 0.5885, 0.878, 0.6542], ["Ca", 0.1515, 0.0158, 0.9405], ["O", 0.1508, 0.7458, 0.6591], ["La", 0.0016, 0.1046, 0.8121], ["O", 0.7864, 0.8808, 0.836], ["O", 0.8566, 0.6594, 0.9666], ["O", 0.5472, 0.5508, 0.8403], ["La", 0.587, 0.3128, 0.8037], ["La", 0.227, 0.8999, 0.811], ["La", 0.9362, 0.9583, 0.6965], ["O", 0.2207, 0.5142, 0.8397], ["O", 0.9724, 0.8244, 0.9141], ["La", 0.4177, 0.3462, 0.872], ["O", 0.0057, 0.0053, 0.5988], ["O", 0.33, 0.9942, 0.7293], ["O", 0.6302, 0.785, 0.5972], ["O", 0.6049, 0.3877, 0.8981], ["O", 0.5265, 0.5052, 0.964], ["O", 0.0759, 0.8894, 0.8464], ["Ca", 0.4016, 0.1446, 0.693], ["O", 0.2347, 0.1239, 0.8961], ["O", 0.8243, 0.1616, 0.6004], ["La", 0.2582, 0.1698, 0.752], ["O", 0.1333, 0.3142, 0.9649], ["La", 0.1523, 0.7506, 0.7056], ["La", 0.8012, 0.9426, 0.6289], ["O", 0.1126, 0.0006, 0.7881], ["La", 0.5529, 0.7424, 0.8659], ["La", 0.4247, 0.5038, 0.6146], ["O", 0.8431, 0.1943, 0.8374], ["Ca", 0.4538, 0.8673, 0.9367], ["La", 0.9266, 0.6175, 0.633], ["Ca", 0.9189, 0.2976, 0.9473], ["La", 0.7464, 0.7439, 0.9384], ["Ca", 0.005, 0.3337, 0.6273], ["O", 0.398, 0.3268, 0.7871], ["La", 0.6315, 0.9962, 0.8137], ["O", 0.3393, 0.67, 0.9646], ["O", 0.1684, 0.836, 0.6007], ["Ca", 0.9626, 0.2857, 0.7527], ["O", 0.9472, 0.3907, 0.9044], ["O", 0.734, 0.6103, 0.7859], ["O", 0.1062, 0.3283, 0.79], ["O", 0.796, 0.45, 0.8397], ["O", 0.1874, 0.3493, 0.5991], ["O", 0.5078, 0.0337, 0.9672], ["La", 0.6392, 0.1974, 0.6296], ["O", 0.414, 0.0616, 0.6516], ["La", 0.8223, 0.6751, 0.8294], ["La", 0.1749, 0.0209, 0.6336], ["O", 0.3788, 0.5344, 0.8977], ["La", 0.531, 0.2441, 0.9386], ["La", 0.99, 0.4324, 0.817], ["La", 0.1966, 0.3178, 0.6887], ["O", 0.817, 0.6708, 0.5978], ["O", 0.5307, 0.7867, 0.7799], ["O", 0.3652, 0.7534, 0.7119], ["La", 0.1749, 0.5486, 0.8841], ["O", 0.1825, 0.0864, 0.6804], ["O", 0.2521, 0.7634, 0.9052], ["Ca", 0.043, 0.6741, 0.9369], ["O", 0.4744, 0.0497, 0.7885], ["O", 0.4895, 0.1955, 0.8474], ["O", 0.6537, 0.853, 0.9655], ["Ca", 0.5211, 0.7194, 0.6879], ["O", 0.5021, 0.9958, 0.5983], ["La", 0.7535, 0.8173, 0.7619], ["O", 0.0163, 0.5056, 0.9668], ["O", 0.335, 0.6524, 0.5983], ["O", 0.6584, 0.3565, 0.5976]]}, "structure_after_r2scan": {"lattice_angstrom": [[9.228, 5.328, 0.0], [-9.228, 5.328, 0.0], [0.0, 0.0, 48.545]], "sites_fractional": [["Si", 0.0, 0.5011, 0.5654], ["Si", 0.1645, 0.8351, 0.5671], ["Si", 0.9971, 0.9993, 0.5651], ["Si", 0.1686, 0.3331, 0.5662], ["Si", 0.3312, 0.67, 0.5643], ["Si", 0.3332, 0.1677, 0.5662], ["Si", 0.5011, 0.5003, 0.5542], ["Si", 0.6576, 0.8265, 0.5634], ["Si", 0.4986, 0.9997, 0.5652], ["Si", 0.6694, 0.3436, 0.5645], ["Si", 0.8324, 0.669, 0.5647], ["Si", 0.8283, 0.1641, 0.5666], ["C", 0.1652, 0.6687, 0.5522], ["C", 0.3318, 0.0007, 0.5528], ["C", 0.1663, 0.1669, 0.5525], ["C", 0.3328, 0.5016, 0.5514], ["C", 0.4968, 0.8341, 0.5508], ["C", 0.4982, 0.3317, 0.5507], ["C", 0.6673, 0.6669, 0.5495], ["C", 0.8284, 0.9976, 0.5525], ["C", 0.6656, 0.1705, 0.5528], ["C", 0.8357, 0.504, 0.5513], ["C", 1.0, 0.8348, 0.5521], ["C", 0.9996, 0.3316, 0.5532], ["Si", 0.1664, 0.6681, 0.5133], ["Si", 0.3321, 0.9994, 0.5136], ["Si", 0.166, 0.166, 0.5134], ["Si", 0.332, 0.5001, 0.5117], ["Si", 0.4991, 0.8342, 0.5125], ["Si", 0.4994, 0.3315, 0.5115], ["Si", 0.668, 0.6674, 0.511], ["Si", 0.8324, 0.0001, 0.5133], ["Si", 0.6671, 0.1675, 0.5134], ["Si", 0.8347, 0.5008, 0.5129], ["Si", 0.0008, 0.8335, 0.5133], ["Si", 0.9992, 0.3319, 0.5137], ["C", 0.1667, 0.5, 0.4998], ["C", 0.3333, 0.8333, 0.4998], ["C", 0.1667, 1.0, 0.4998], ["C", 0.3333, 0.3333, 0.4998], ["C", 0.5, 0.6667, 0.4998], ["C", 0.5, 0.1667, 0.4998], ["C", 0.6667, 0.5, 0.4998], ["C", 0.8333, 0.8333, 0.4998], ["C", 0.6667, 1.0, 0.4998], ["C", 0.8333, 0.3333, 0.4998], ["C", 0.0, 0.6667, 0.4998], ["C", 0.0, 0.1667, 0.4998], ["Si", 0.1667, 0.5, 0.4608], ["Si", 0.3333, 0.8333, 0.4608], ["Si", 0.1667, 1.0, 0.4608], ["Si", 0.3333, 0.3333, 0.4608], ["Si", 0.5, 0.6667, 0.4608], ["Si", 0.5, 0.1667, 0.4608], ["Si", 0.6667, 0.5, 0.4608], ["Si", 0.8333, 0.8333, 0.4608], ["Si", 0.6667, 1.0, 0.4608], ["Si", 0.8333, 0.3333, 0.4608], ["Si", 0.0, 0.6667, 0.4608], ["Si", 0.0, 0.1667, 0.4608], ["C", 0.1667, 0.6667, 0.4478], ["C", 0.3333, 0.0, 0.4478], ["C", 0.1667, 0.1667, 0.4478], ["C", 0.3333, 0.5, 0.4478], ["C", 0.5, 0.8333, 0.4478], ["C", 0.5, 0.3333, 0.4478], ["C", 0.6667, 0.6667, 0.4478], ["C", 0.8333, 0.0, 0.4478], ["C", 0.6667, 0.1667, 0.4478], ["C", 0.8333, 0.5, 0.4478], ["C", 0.0, 0.8333, 0.4478], ["C", 0.0, 0.3333, 0.4478], ["Si", 0.1667, 0.6667, 0.4089], ["Si", 0.3333, 0.0, 0.4089], ["Si", 0.1667, 0.1667, 0.4089], ["Si", 0.3333, 0.5, 0.4089], ["Si", 0.5, 0.8333, 0.4089], ["Si", 0.5, 0.3333, 0.4089], ["Si", 0.6667, 0.6667, 0.4089], ["Si", 0.8333, 0.0, 0.4089], ["Si", 0.6667, 0.1667, 0.4089], ["Si", 0.8333, 0.5, 0.4089], ["Si", 0.0, 0.8333, 0.4089], ["Si", 0.0, 0.3333, 0.4089], ["C", 1.0, 0.5, 0.3961], ["C", 0.1667, 0.8333, 0.3961], ["C", 0.0, 0.0, 0.3961], ["C", 0.1667, 0.3333, 0.3961], ["C", 0.3333, 0.6667, 0.3961], ["C", 0.3333, 0.1667, 0.3961], ["C", 0.5, 0.5, 0.3961], ["C", 0.6667, 0.8333, 0.3961], ["C", 0.5, 1.0, 0.3961], ["C", 0.6667, 0.3333, 0.3961], ["C", 0.8333, 0.6667, 0.3961], ["C", 0.8333, 0.1667, 0.3961], ["Si", 1.0, 0.5, 0.357], ["Si", 0.1667, 0.8333, 0.357], ["Si", 0.0, 0.0, 0.357], ["Si", 0.1667, 0.3333, 0.357], ["Si", 0.3333, 0.6667, 0.357], ["Si", 0.3333, 0.1667, 0.357], ["Si", 0.5, 0.5, 0.357], ["Si", 0.6667, 0.8333, 0.357], ["Si", 0.5, 1.0, 0.357], ["Si", 0.6667, 0.3333, 0.357], ["Si", 0.8333, 0.6667, 0.357], ["Si", 0.8333, 0.1667, 0.357], ["C", 0.1667, 0.6667, 0.3441], ["C", 0.3333, 0.0, 0.3441], ["C", 0.1667, 0.1667, 0.3441], ["C", 0.3333, 0.5, 0.3441], ["C", 0.5, 0.8333, 0.3441], ["C", 0.5, 0.3333, 0.3441], ["C", 0.6667, 0.6667, 0.3441], ["C", 0.8333, 0.0, 0.3441], ["C", 0.6667, 0.1667, 0.3441], ["C", 0.8333, 0.5, 0.3441], ["C", 0.0, 0.8333, 0.3441], ["C", 0.0, 0.3333, 0.3441], ["H", 0.1667, 0.6667, 0.322], ["H", 0.3333, 0.0, 0.322], ["H", 0.1667, 0.1667, 0.322], ["H", 0.3333, 0.5, 0.322], ["H", 0.5, 0.8333, 0.322], ["H", 0.5, 0.3333, 0.322], ["H", 0.6667, 0.6667, 0.322], ["H", 0.8333, 0.0, 0.322], ["H", 0.6667, 0.1667, 0.322], ["H", 0.8333, 0.5, 0.322], ["H", 0.0, 0.8333, 0.322], ["H", 0.0, 0.3333, 0.322], ["Si", 0.0049, 0.5044, 0.0], ["Si", 0.1716, 0.8378, 0.9993], ["Si", 0.9953, 0.9942, 0.999], ["Si", 0.1623, 0.3258, 0.9983], ["Si", 0.3333, 0.6661, 0.9982], ["Si", 0.3343, 0.1684, 0.9996], ["Si", 0.5091, 0.5013, 0.9976], ["Si", 0.661, 0.8354, 0.999], ["Si", 0.4991, 0.0025, 0.0002], ["Si", 0.6811, 0.3355, 0.0003], ["Si", 0.8428, 0.6653, 0.0003], ["Si", 0.8325, 0.1645, 0.0094], ["C", 0.1703, 0.6692, 0.0126], ["C", 0.3351, 0.0035, 0.0133], ["C", 0.1641, 0.1633, 0.0122], ["C", 0.3345, 0.4964, 0.0105], ["C", 0.4972, 0.8334, 0.0127], ["C", 0.5074, 0.3342, 0.0114], ["C", 0.6717, 0.6703, 0.0113], ["C", 0.8314, 0.9971, 0.0133], ["C", 0.6667, 0.1651, 0.0146], ["C", 0.8388, 0.5005, 0.0142], ["C", 0.0034, 0.8344, 0.0132], ["C", 0.0009, 0.3333, 0.0131], ["Si", 0.1674, 0.6679, 0.0513], ["Si", 0.3329, 0.0, 0.0517], ["Si", 0.1665, 0.1657, 0.0512], ["Si", 0.3339, 0.499, 0.0505], ["Si", 0.4984, 0.8325, 0.0514], ["Si", 0.5016, 0.334, 0.051], ["Si", 0.667, 0.667, 0.0509], ["Si", 0.8328, 0.9983, 0.0527], ["Si", 0.6654, 0.1661, 0.0532], ["Si", 0.8343, 0.5007, 0.0522], ["Si", 0.0013, 0.8338, 0.0516], ["Si", 0.0009, 0.3342, 0.0527], ["C", 0.1667, 0.5, 0.0647], ["C", 0.3333, 0.8333, 0.0647], ["C", 0.1667, 1.0, 0.0647], ["C", 0.3333, 0.3333, 0.0647], ["C", 0.5, 0.6667, 0.0647], ["C", 0.5, 0.1667, 0.0647], ["C", 0.6667, 0.5, 0.0647], ["C", 0.8333, 0.8333, 0.0647], ["C", 0.6667, 1.0, 0.0647], ["C", 0.8333, 0.3333, 0.0647], ["C", 0.0, 0.6667, 0.0647], ["C", 0.0, 0.1667, 0.0647], ["Si", 0.1667, 0.5, 0.1037], ["Si", 0.3333, 0.8333, 0.1037], ["Si", 0.1667, 1.0, 0.1037], ["Si", 0.3333, 0.3333, 0.1037], ["Si", 0.5, 0.6667, 0.1037], ["Si", 0.5, 0.1667, 0.1037], ["Si", 0.6667, 0.5, 0.1037], ["Si", 0.8333, 0.8333, 0.1037], ["Si", 0.6667, 1.0, 0.1037], ["Si", 0.8333, 0.3333, 0.1037], ["Si", 0.0, 0.6667, 0.1037], ["Si", 0.0, 0.1667, 0.1037], ["C", 0.1667, 0.6667, 0.1167], ["C", 0.3333, 0.0, 0.1167], ["C", 0.1667, 0.1667, 0.1167], ["C", 0.3333, 0.5, 0.1167], ["C", 0.5, 0.8333, 0.1167], ["C", 0.5, 0.3333, 0.1167], ["C", 0.6667, 0.6667, 0.1167], ["C", 0.8333, 0.0, 0.1167], ["C", 0.6667, 0.1667, 0.1167], ["C", 0.8333, 0.5, 0.1167], ["C", 0.0, 0.8333, 0.1167], ["C", 0.0, 0.3333, 0.1167], ["Si", 0.1667, 0.6667, 0.1556], ["Si", 0.3333, 0.0, 0.1556], ["Si", 0.1667, 0.1667, 0.1556], ["Si", 0.3333, 0.5, 0.1556], ["Si", 0.5, 0.8333, 0.1556], ["Si", 0.5, 0.3333, 0.1556], ["Si", 0.6667, 0.6667, 0.1556], ["Si", 0.8333, 0.0, 0.1556], ["Si", 0.6667, 0.1667, 0.1556], ["Si", 0.8333, 0.5, 0.1556], ["Si", 0.0, 0.8333, 0.1556], ["Si", 0.0, 0.3333, 0.1556], ["C", 1.0, 0.5, 0.1685], ["C", 0.1667, 0.8333, 0.1685], ["C", 0.0, 0.0, 0.1685], ["C", 0.1667, 0.3333, 0.1685], ["C", 0.3333, 0.6667, 0.1685], ["C", 0.3333, 0.1667, 0.1685], ["C", 0.5, 0.5, 0.1685], ["C", 0.6667, 0.8333, 0.1685], ["C", 0.5, 1.0, 0.1685], ["C", 0.6667, 0.3333, 0.1685], ["C", 0.8333, 0.6667, 0.1685], ["C", 0.8333, 0.1667, 0.1685], ["Si", 1.0, 0.5, 0.2075], ["Si", 0.1667, 0.8333, 0.2075], ["Si", 0.0, 0.0, 0.2075], ["Si", 0.1667, 0.3333, 0.2075], ["Si", 0.3333, 0.6667, 0.2075], ["Si", 0.3333, 0.1667, 0.2075], ["Si", 0.5, 0.5, 0.2075], ["Si", 0.6667, 0.8333, 0.2075], ["Si", 0.5, 1.0, 0.2075], ["Si", 0.6667, 0.3333, 0.2075], ["Si", 0.8333, 0.6667, 0.2075], ["Si", 0.8333, 0.1667, 0.2075], ["C", 0.1667, 0.6667, 0.2205], ["C", 0.3333, 0.0, 0.2205], ["C", 0.1667, 0.1667, 0.2205], ["C", 0.3333, 0.5, 0.2205], ["C", 0.5, 0.8333, 0.2205], ["C", 0.5, 0.3333, 0.2205], ["C", 0.6667, 0.6667, 0.2205], ["C", 0.8333, 0.0, 0.2205], ["C", 0.6667, 0.1667, 0.2205], ["C", 0.8333, 0.5, 0.2205], ["C", 0.0, 0.8333, 0.2205], ["C", 0.0, 0.3333, 0.2205], ["H", 0.1667, 0.6667, 0.2425], ["H", 0.3333, 0.0, 0.2425], ["H", 0.1667, 0.1667, 0.2425], ["H", 0.3333, 0.5, 0.2425], ["H", 0.5, 0.8333, 0.2425], ["H", 0.5, 0.3333, 0.2425], ["H", 0.6667, 0.6667, 0.2425], ["H", 0.8333, 0.0, 0.2425], ["H", 0.6667, 0.1667, 0.2425], ["H", 0.8333, 0.5, 0.2425], ["H", 0.0, 0.8333, 0.2425], ["H", 0.0, 0.3333, 0.2425], ["La", 0.9858, 0.9327, 0.8799], ["O", 0.1811, 0.8506, 0.9661], ["Ca", 0.3597, 0.9549, 0.8773], ["O", 0.6553, 0.8115, 0.7215], ["O", 0.9996, 0.5017, 0.5986], ["O", 0.7442, 0.8435, 0.8981], ["Ca", 0.3838, 0.5098, 0.8069], ["O", 0.0055, 0.1483, 0.6529], ["O", 0.5508, 0.0698, 0.9068], ["O", 0.9687, 0.4376, 0.7285], ["O", 0.7566, 0.2921, 0.7782], ["O", 0.8245, 0.3668, 0.6485], ["O", 0.898, 0.7212, 0.7274], ["O", 0.7174, 0.3253, 0.9678], ["O", 0.334, 0.263, 0.7196], ["La", 0.3456, 0.8197, 0.6336], ["La", 0.8378, 0.5095, 0.7538], ["O", 0.78, 0.9994, 0.7802], ["O", 0.4458, 0.8359, 0.8493], ["O", 0.3481, 0.1826, 0.5996], ["La", 0.4531, 0.8245, 0.7422], ["O", 0.3309, 0.1763, 0.966], ["O", 0.8864, 0.8076, 0.6544], ["O", 0.9659, 0.9762, 0.966], ["O", 0.3681, 0.4478, 0.6594], ["La", 0.7262, 0.253, 0.8751], ["O", 0.0076, 0.1262, 0.7244], ["Ca", 0.329, 0.478, 0.9433], ["O", 0.9965, 0.6196, 0.7924], ["O", 0.5408, 0.7744, 0.6501], ["Ca", 0.1501, 0.0103, 0.9408], ["O", 0.1328, 0.6796, 0.6586], ["La", 0.9553, 0.0613, 0.8148], ["O", 0.7703, 0.8423, 0.8359], ["O", 0.8631, 0.655, 0.9674], ["O", 0.5429, 0.5247, 0.8415], ["La", 0.55, 0.2677, 0.8047], ["La", 0.1731, 0.8578, 0.8005], ["La", 0.9207, 0.9015, 0.6978], ["O", 0.1909, 0.48, 0.8352], ["O", 0.9815, 0.8076, 0.9148], ["La", 0.4144, 0.3236, 0.8727], ["O", 0.9938, 0.0008, 0.5986], ["O", 0.2898, 0.8832, 0.7247], ["O", 0.6305, 0.7863, 0.5957], ["O", 0.605, 0.37, 0.8979], ["O", 0.5256, 0.5066, 0.9638], ["O", 0.062, 0.8558, 0.8413], ["Ca", 0.3556, 0.081, 0.6983], ["O", 0.2298, 0.1008, 0.8947], ["O", 0.817, 0.1552, 0.6005], ["La", 0.198, 0.1786, 0.7584], ["O", 0.135, 0.3111, 0.965], ["La", 0.1205, 0.6565, 0.7049], ["La", 0.7881, 0.9259, 0.6289], ["O", 0.0339, 0.9465, 0.782], ["La", 0.5637, 0.726, 0.8679], ["La", 0.4396, 0.5398, 0.6182], ["O", 0.8185, 0.1587, 0.8353], ["Ca", 0.4652, 0.8619, 0.9372], ["La", 0.9146, 0.6024, 0.6315], ["Ca", 0.9244, 0.2942, 0.9468], ["La", 0.7551, 0.7402, 0.9403], ["Ca", 0.9998, 0.326, 0.626], ["O", 0.351, 0.2857, 0.7958], ["La", 0.5882, 0.958, 0.8119], ["O", 0.3365, 0.6664, 0.9647], ["O", 0.1642, 0.8381, 0.6012], ["Ca", 0.8866, 0.2085, 0.7504], ["O", 0.9588, 0.3781, 0.9032], ["O", 0.6883, 0.5602, 0.7845], ["O", 0.0568, 0.2638, 0.7834], ["O", 0.7983, 0.4277, 0.839], ["O", 0.1954, 0.353, 0.5995], ["O", 0.5089, 0.0274, 0.9673], ["La", 0.616, 0.1998, 0.6281], ["O", 0.403, 0.0481, 0.6541], ["La", 0.8013, 0.6358, 0.8269], ["La", 0.1681, 0.0441, 0.6323], ["O", 0.3702, 0.5103, 0.896], ["La", 0.5315, 0.2289, 0.9387], ["La", 0.9687, 0.3964, 0.8119], ["La", 0.1693, 0.2771, 0.689], ["O", 0.8159, 0.6749, 0.5974], ["O", 0.4967, 0.7347, 0.7827], ["O", 0.3226, 0.6358, 0.7132], ["La", 0.176, 0.5392, 0.8807], ["O", 0.1553, 0.0467, 0.6812], ["O", 0.2612, 0.7477, 0.9051], ["Ca", 0.0607, 0.6703, 0.9374], ["O", 0.4242, 0.0069, 0.7895], ["O", 0.496, 0.17, 0.8489], ["O", 0.6537, 0.8488, 0.9656], ["Ca", 0.5007, 0.6459, 0.688], ["O", 0.5005, 0.9926, 0.5987], ["La", 0.7511, 0.7874, 0.7626], ["O", 0.0152, 0.4976, 0.9671], ["O", 0.3308, 0.6593, 0.5979], ["O", 0.6637, 0.3708, 0.5972]]}, "definitions": "The barrier for holes is the channel's valence edge less the insulator's, and that for electrons is the insulator's conduction edge less the channel's. By our own rule, the glass's valence edge passes over one filled level for every 20 anions, which in oxides usually puts it 0.2 to 0.7 eV under the highest, and with nitrogen can put it further. Its conduction edge passes over up to as many empty levels that are spread over fewer than ten atoms.", "run_times": ["r²SCAN and HSE06 on the channel's crystal (8 atoms): 8 s on 16 vCPUs (Intel Xeon).", "melt, quench and vibrations of the glass with PET-MAD, 6 runs (94 atoms): 1,163 to 2,725 s each on 4 vCPUs (AMD EPYC, Intel Xeon).", "r²SCAN relaxation of the glass in the DFT code, 6 runs (94 atoms): 136 to 873 s each on 16 vCPUs (AMD EPYC, Intel Xeon).", "levels of the glass in the DFT code, once with HSE06 and twice with dielectric-dependent PBE0, 6 runs (94 atoms): 455 to 808 s each on 16 vCPUs (AMD EPYC, Intel Xeon).", "melt and quench of the insulator on the channel with PET-MAD, 10 runs (267 atoms): 797 to 1,412 s each on 16 vCPUs (AMD EPYC, Intel Xeon).", "r²SCAN relaxation of the stack in the DFT code, 10 runs (363 atoms): 233 to 572 s each on 16 vCPUs (AMD EPYC, Intel Xeon)."]}